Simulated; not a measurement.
{"formula": "Nb6PtGa", "space_group": "Pm-3", "property": "relaxed structure and formation energy", "method": {"name": "r²SCAN", "program": "dft", "known_error": "On alloys and other crystals with few anions or none in our tests, it missed measured formation enthalpies by 0.05 eV per atom and volumes by 1.5% on average. Its competing phases and elements may have used any of our builds. Put on one zero, their energies agreed within 0.13 meV per atom in nine of ten, but about one magnetic run in fifty ended in another state."}, "notes": ["A learned potential took the relaxation's first steps, and DFT finished it. No distortion of lower symmetry was looked for, except any that an order of spins or orbitals brings, so the crystal may be unstable against one.", "The values with spin–orbit coupling rest on a further run, with no atom moved and the spins started along c. All the others leave it out.", "The hull is built from a list of measured and predicted phases of these elements, in the same method. Most of those were relaxed by a learned potential and then loosely by DFT, which in a few left the potential's cell as it was.", "In our tests the cohesive energies of 22 transition metals missed by 0.4 eV per atom on average, and a compound carries its elements' errors in proportion.", "The states at the Fermi level are averaged over about 0.1 eV.", "The formation energy is relative to bcc Nb, fcc Pt and α-Ga.", "Our list of phases has no other structure of this formula, so none was compared."], "caution": "Some of these results are doubtful; see the notes after them.", "structure": {"cell": {"a": 5.167}, "sites": [["Nb", "6f", 0.2468, 0, 0.5], ["Pt", "1a", 0, 0, 0], ["Ga", "1b", 0.5, 0.5, 0.5]], "relaxed_in": "r²SCAN", "before_relaxation": {"source": "a guess, made by putting other elements into a structure that a learned potential had relaxed, and scaling its cell", "space_group": "Pm-3", "cell": {"a": 5.198}, "sites": [["Nb", "6f", 0.2497, 0, 0.5], ["Pt", "1a", 0, 0, 0], ["Ga", "1b", 0.5, 0.5, 0.5]]}}, "values": {"formation_energy_eV_per_atom": -0.354, "energy_above_hull_meV_per_atom": 33, "cohesive_energy_eV_per_atom": 6.24, "band_gap_eV": 0.0, "states_at_fermi_level_per_eV_per_atom": 1.32, "unenhanced_sommerfeld_coefficient_mJ_per_K2_per_mol_of_atoms": 3.11, "density_g_per_cm3": 9.9, "volume_Å3_per_atom": 17.24, "magnetic_order": "ferromagnetic", "kind_of_order_is_decided_in_this_method": false, "net_moment_μB_per_formula_unit": 1.0, "formation_energy_with_spin_orbit_eV_per_atom": -0.361, "band_gap_with_spin_orbit_eV": 0.0, "states_at_fermi_level_with_spin_orbit_per_eV_per_atom": 1.45, "dimensions_of_bonding": 3, "is_polar": false, "nearest_neighbours_Å": {"Nb–Nb": 2.55, "Nb–Pt": 2.88, "Nb–Ga": 2.9}, "neighbours": {"Nb": "10 Nb (1 at 2.55, 1 at 2.62 and 8 at 3.16 Å), 2 Pt at 2.88 Å and 2 Ga at 2.90 Å", "Pt": "12 Nb at 2.88 Å [icosahedron]", "Ga": "12 Nb at 2.90 Å [icosahedron]"}, "lowest_mixture_of_other_formulas": [{"formula": "Nb13Pt3", "space_group": "Fm-3", "share_of_atoms": 0.625, "formation_energy_eV_per_atom": -0.37, "structure_is_from": "our own calculations"}, {"formula": "Nb3Ga2", "space_group": "P4/mbm", "share_of_atoms": 0.312, "formation_energy_eV_per_atom": -0.449, "structure_is_from": "the Materials Project"}, {"formula": "Nb7Pt", "space_group": "F4_132", "share_of_atoms": 0.062, "formation_energy_eV_per_atom": -0.252, "structure_is_from": "our own calculations"}], "energy_above_that_mixture_meV_per_atom": 33}, "notes_on_the_results": {"notes": ["The magnetic order is undecided, since the lowest states are too close to rank with confidence. DFT often gives a metal weak moments that the real one lacks, so this one's may not be real."]}, "run_times": {"relaxation_and_ground_state": ["The learned potential PET-MAD, first guess at the structure, which DFT may not use (8 atoms): 8 s on 4 vCPUs (AMD EPYC).", "r²SCAN single point, 9 runs (8 atoms): from 9 s (5×5×5 k-mesh, spin-polarised) to 33 s (250 k-points, spin-polarised, light settings) on 4 vCPUs (Intel Xeon), summing to 2.9 min.", "r²SCAN single point (16 atoms, 5×5×5 k-mesh, spin-polarised, light settings): 13 s on 16 vCPUs (Intel Xeon).", "r²SCAN relaxation (8 atoms, 250 k-points, spin-polarised, 5 steps): 11 s on 16 vCPUs (Intel Xeon).", "r²SCAN single point with band energies (8 atoms, 686 k-points, bands at 100 k-points, spin-polarised): 6 s on 16 vCPUs (AMD EPYC).", "r²SCAN single point with density of states (8 atoms, 128 k-points, 1,024-point k-mesh for the density of states, spin-polarised): 26 s on 4 vCPUs (Intel Xeon).", "r²SCAN+SOC single point with density of states (8 atoms, 128 k-points, 1,024-point k-mesh for the density of states): 39 s on 16 vCPUs (Intel Xeon).", "Together these used 32 vCPU-minutes."]}}